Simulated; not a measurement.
{"formula": "Nb3W2Mo", "space_group": "Imma", "property": "relaxed structure and formation energy", "method": {"name": "r²SCAN", "program": "dft", "known_error": "On alloys and other crystals with few anions or none in our tests, it missed measured formation enthalpies by 0.05 eV per atom and volumes by 1.5% on average. Its competing phases and elements may have used any of our builds. Put on one zero, their energies agreed within 0.13 meV per atom in nine of ten, but about one magnetic run in fifty ended in another state."}, "notes": ["A learned potential took the relaxation's first steps, and DFT finished it. No distortion of lower symmetry was looked for, except any that an order of spins or orbitals brings, so the crystal may be unstable against one.", "The values with spin–orbit coupling rest on a further run, with no atom moved. All the others leave it out.", "The hull is built from a list of measured and predicted phases of these elements, in the same method. Most of those were relaxed by a learned potential and then loosely by DFT, which in a few left the potential's cell as it was.", "In our tests the cohesive energies of 22 transition metals missed by 0.4 eV per atom on average, and a compound carries its elements' errors in proportion.", "The states at the Fermi level are averaged over about 0.1 eV.", "A label such as Nb1 counts that element's sites, in the structure's order.", "The formation energy is relative to bcc Nb, bcc W and bcc Mo."], "caution": "Some of these results are doubtful; see the notes after them.", "values": {"formation_energy_eV_per_atom": -0.067, "energy_above_hull_meV_per_atom": 17, "cohesive_energy_eV_per_atom": 6.88, "band_gap_eV": 0.0, "states_at_fermi_level_per_eV_per_atom": 0.56, "unenhanced_sommerfeld_coefficient_mJ_per_K2_per_mol_of_atoms": 1.32, "density_g_per_cm3": 12.26, "volume_Å3_per_atom": 16.76, "magnetic_order": "none", "formation_energy_with_spin_orbit_eV_per_atom": -0.057, "band_gap_with_spin_orbit_eV": 0.0, "states_at_fermi_level_with_spin_orbit_per_eV_per_atom": 0.55, "dimensions_of_bonding": 3, "is_polar": false, "nearest_neighbours_Å": {"Nb–Mo": 2.78, "Nb–W": 2.79}, "neighbours": {"Nb1": "2 Mo at 2.78 Å, 6 W at 2.79 Å and 6 Nb (2 at 3.22 and 4 at 3.23 Å)", "Nb2": "3 Mo at 2.79 Å, 5 W (2 at 2.79 and 3 at 2.80 Å) and 6 Nb at 3.21 to 3.24 Å", "W1": "8 Nb (6 at 2.79 and 2 at 2.80 Å), 4 W at 3.22 Å and 2 Mo at 3.23 Å", "W2": "8 Nb (4 at 2.79 and 4 at 2.80 Å), 4 W at 3.22 Å and 2 Mo at 3.22 Å", "Mo": "8 Nb (2 at 2.78 and 6 at 2.79 Å), 4 W (2 at 3.22 and 2 at 3.23 Å) and 2 Mo at 3.24 Å"}, "lowest_mixture_of_other_formulas": [{"formula": "NbW", "space_group": "Fd-3m", "share_of_atoms": 0.606, "formation_energy_eV_per_atom": -0.058, "structure_is_from": "OQMD"}, {"formula": "Nb5Mo4", "space_group": "P-3m1", "share_of_atoms": 0.273, "formation_energy_eV_per_atom": -0.125, "structure_is_by_analogy": true}, {"formula": "Nb3W2Mo3", "space_group": "Immm", "share_of_atoms": 0.121, "formation_energy_eV_per_atom": -0.117, "structure_is_by_analogy": true}], "energy_above_that_mixture_meV_per_atom": 17}, "structure": {"cell": {"a": 4.56, "b": 6.448, "c": 13.679}, "sites": [["Nb", "4a", 0, 0, 0], ["Nb", "8h", 0, 0.0012, 0.333], ["W", "4e", 0, 0.25, 0.501], ["W", "4e", 0, 0.25, 0.8331], ["Mo", "4e", 0, 0.25, 0.166]], "relaxed_in": "r²SCAN", "before_relaxation": {"source": "a calculated one from the Alexandria database", "space_group": "Imma", "cell": {"a": 4.584, "b": 6.492, "c": 13.714}, "sites": [["Nb", "4a", 0, 0, 0], ["Nb", "8h", 0, 0.0013, 0.333], ["W", "4e", 0, 0.25, 0.501], ["W", "4e", 0, 0.25, 0.8331], ["Mo", "4e", 0, 0.25, 0.1661]]}}, "notes_on_the_results": {"notes": ["Another structure of this formula, one from Alexandria in space group Cmmm, lies 1 meV per atom above the crystal, which counts as a tie, and has nearly the same volume.", "No lower state came from starting with parallel or opposed spins."]}, "run_times": {"relaxation_and_ground_state": ["The learned potential PET-MAD, first guess at the structure, which DFT may not use (12 atoms): 10 s on 4 vCPUs (Intel Xeon).", "r²SCAN single point, 8 runs (12 atoms): from 10 s (160 k-points, light settings) to 27 s (160 k-points, spin-polarised, light settings) on 4 vCPUs (AMD EPYC), summing to 2.1 min.", "r²SCAN single point, 5 runs: from 11 s (12 atoms, 480 k-points) to 31 s (24 atoms, 120 k-points, spin-polarised, light settings) on 16 vCPUs, summing to 1.8 min.", "r²SCAN relaxation, 2 runs (12 atoms): 13 s (480 k-points, 4 steps) and 19 s (192 k-points, 5 steps) on 16 vCPUs.", "r²SCAN single point with band energies (12 atoms, 240 k-points, bands at 194 k-points): 26 s on 16 vCPUs (Intel Xeon).", "r²SCAN single point with density of states (12 atoms, 135 k-points, 1,080-point k-mesh for the density of states): 10 s on 16 vCPUs (AMD EPYC).", "r²SCAN+SOC single point with density of states (12 atoms, 135 k-points, 1,080-point k-mesh for the density of states): 32 s on 16 vCPUs (AMD EPYC).", "Together these used 64 vCPU-minutes."]}}